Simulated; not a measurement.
{"formula": "Cs2Mg2Te3", "space_group": "C2/m", "property": "orbital make-up of the electronic states", "method": {"name": "r²SCAN+rVV10, with Löwdin's projections of the states", "program": "our DFT code", "known_error": "In our tests on 61 crystals, our DFT code and VASP agreed within 0.05 eV on a centre and 1 point on a share nine times in ten, but another choice of orbitals often changes a share by 10 to 60% of itself, and typically moves a centre by 0.1 eV, or by 0.3 for an early metal's d and 0.7 for a metal's p."}, "notes": ["Our DFT code projects the states on free atoms' orbitals, made orthogonal by Löwdin's method, and our own script averages over energy, so counts and shares are approximate.", "A shell's centre is the mean energy of the middle 80% of its filled states, over all its element's atoms, and its marks are the means around their 10% and 90% points. Its count includes its share of the bonds, so a formally empty shell has one too.", "Energies are from the valence-band top, and states are counted down to −17 eV. A shell may have gaps between its marks, so its centre is a mean and needn't be a level. Weight in a distant band can pull a mark far out, and the centre too.", "The shares of the highest filled and the lowest empty state are means over any states that are degenerate with them. Those within 0.3 eV can differ, since a flatter band nearby can outweigh that state.", "The empty d shell of Cs isn't projected on, so the other atoms' shares take in part of that weight.", "These states are calculated without spin–orbit coupling, which would split Cs 5p and Te 5p.", "The remaining notes are on the crystal's structure and ground state.", "The gap in r²SCAN+rVV10 is typically 20 to 30% too narrow, by our tests."], "caution": "Some of these results are doubtful; see the notes after them.", "values": {"filled_shells": {"Cs 5p": {"electrons_per_atom": 6.0, "centre_eV": -8.7, "lower_mark_eV": -9.0, "upper_mark_eV": -8.4}, "Te 5s": {"electrons_per_atom": 1.8, "centre_eV": -10.33, "lower_mark_eV": -10.8, "upper_mark_eV": -8.9}, "Te 5p": {"electrons_per_atom": 5.3, "centre_eV": -1.69, "lower_mark_eV": -3.3, "upper_mark_eV": -0.6}}, "shares_within_0.3_eV_of_the_valence_band_top_percent": {"Te 5p": 96, "the rest": 4}, "shares_within_0.3_eV_of_the_conduction_band_bottom_percent": {"Te 5s": 14, "Te 5p": 4, "the rest": 81}, "shares_of_the_highest_filled_state_percent": {"Te 5p": 97, "the rest": 3}, "shares_of_the_lowest_empty_state_percent": {"Te 5s": 26, "Te 5p": 2, "the rest": 73}}, "structure": {"cell": {"a": 15.308, "b": 4.654, "c": 9.398, "beta": 123.26}, "sites": [["Cs", "4i", 0.4349, 0, 0.6495], ["Mg", "4i", 0.1951, 0, 0.0672], ["Te", "2a", 0, 0, 0], ["Te", "4i", 0.1881, 0, 0.7571]], "relaxed_in": "r²SCAN+rVV10", "starting_structure": "a calculated one from the Alexandria database"}, "ground_state": {"method": "r²SCAN+rVV10", "program": "our DFT code", "energy_above_hull_meV_per_atom": 37, "magnetic_order": "none"}, "notes_on_the_results": {"notes": ["The highest energy at which Cs 5p holds most of the states is −8.28 eV, and the next band begins 4.40 eV above that.", "The rest of the states lies in shells that aren't named, such as most elements' outer s, or in no orbital, as between the atoms. At the conduction-band bottom it is so large that the named shells are a poor description. Most metals' empty p shells aren't projected on, so their neighbours' counts and shares take in part of that weight."]}, "run_times": {"this_property": ["Our DFT code, r²SCAN+rVV10 single point with density of states (7 atoms, 6×6×6 k-mesh, 13×13×13 k-mesh for the density of states): 36 s on 16 vCPUs (AMD EPYC)."]}}